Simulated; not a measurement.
{"formula": "AgTaMoO6", "space_group": "P-31c", "property": "band gap under pressure", "method": {"name": "r²SCAN, from cells of slightly less and more volume with the shape and atoms relaxed, at 0 K", "program": "dft", "known_error": "In our tests of r²SCAN on nine mostly stiff crystals without moments, the gap's dE/d ln V was on average 1.0 eV from the measured one and its dE/dP 7 meV per GPa, though a soft crystal's error per GPa can be many times that."}, "notes": ["The slopes leave out spin–orbit coupling, which can change them.", "The remaining notes are on the crystal's structure and ground state.", "r²SCAN puts Cu's and Ag's filled d levels too high, so such a compound's gap is typically 0.8 to 1.5 eV too narrow, and can close."], "values": {"gap_slope_with_pressure_meV_per_GPa": -49.9, "gap_slope_with_log_volume_eV": 3.18, "least_direct_gap_slope_with_log_volume_eV": 2.85, "hydrostatic_bulk_modulus_GPa": 63.8}, "structure": {"cell": {"a": 5.22, "c": 9.904}, "sites": [["Ag", "2b", 0, 0, 0], ["Ta", "2c", "1/3", "2/3", 0.25], ["Mo", "2d", "2/3", "1/3", 0.25], ["O", "12i", 0.0088, 0.3844, 0.6415]], "relaxed_in": "r²SCAN", "starting_structure": "a calculated one from the Alexandria database"}, "ground_state": {"method": "r²SCAN", "program": "dft", "energy_above_hull_meV_per_atom": 95, "band_gap_eV": 1.17, "band_gap_with_spin_orbit_eV": 1.15, "magnetic_order": "none"}, "notes_on_the_results": {"notes": ["With 2% less and more volume (steps of 0.02 in ln V), and the shape and atoms relaxed, the pressure changes by +1.36 and −1.19 GPa, which is a bulk modulus of 63.8 GPa. Each 1% of volume changes a by 0.09% and c by 0.82%.", "The r²SCAN gap changes by −62 meV when squeezed and by +66 meV when stretched, so dE/d ln V is 3.18 eV and dE/dP is −49.9 meV per GPa.", "The least direct gap changes by −55 meV when squeezed and by +59 meV when stretched, so its dE/d ln V is 2.85 eV and its dE/dP is −44.6 meV per GPa."]}, "run_times": {"this_property": ["r²SCAN relaxation in a fixed cell, 5 runs (18 atoms, 196 k-points): from 7 s (1 step) to 13 s (4 steps) on 16 vCPUs (AMD EPYC), summing to 47 s.", "r²SCAN single point with band energies, 3 runs (18 atoms, 48 k-points): from 11 s (bands at 32 k-points) to 12 s (bands at 34 k-points) on 4 vCPUs (AMD EPYC), summing to 34 s.", "Together these used 15 vCPU-minutes."]}}